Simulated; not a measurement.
{"film": "amorphous In–Ga–Zn oxide (In:Ga:Zn = 2:1:3)", "defect": "an oxygen vacancy", "series": "Oxygen vacancies in amorphous In–Ga–Zn oxide (In:Ga:Zn = 2:1:3), from site to site", "method": "Plane-wave PAW DFT in our DFT code, at the one k-point (¼, ¼, ¼) and at the film's own fixed lattice. r²SCAN found the structures, with the middle of a smooth cutoff at 330 eV in the searches and then at 540 eV. HSE06, DD-PBE0 and HISS are single points at those structures, at 510 eV. DD-PBE0 has 1/ε∞ = 0.26 of exact exchange, by the film's calculated ε∞, and HISS is a double range-separated hybrid. An even number of electrons was relaxed without spin, and then tested for a lower magnetic state in r²SCAN, but in the hybrids only at saddles with a narrow gap. \"HSE06, relaxed\" is no single point, but has each structure converged again in HSE06. At each charge DFT relaxed starting structures about the site, and for a full shell that stayed there a learned potential proposed more. The lowest form at the site was taken, which needn't be the lowest in the cell. Where hops were searched, it then settled, step by step, into any lower minimum that it reaches with its electrons kept, either over less than 0.2 eV or, if that minimum is no hop away, by a way no higher than its lowest hop. Values are for the settled form unless they say otherwise. A vacancy lies at that O site of the perfect film which is left over when all O are matched to those by the least movement, so it can move while trapped electrons stay on some of the same metals. An ionised one often settles at another site, and its main level then includes that move. Annealing, which wasn't done, would let an ionised one find lower sites and the glass close up further about it, and so raise its levels. A formation energy has the Fermi level at the conduction edge, counts O from ½O₂ and H from ½H₂ at rest, and has Kumagai and Oba's correction for a charge's images. A level (q/q′) is the Fermi level at which those charges tie. Levels are counted from the same method's conduction edge in the perfect cell, with its atoms at rest, so a negative one is in the gap and a positive one in the band. That edge is at Γ, from a 2×2×2 mesh. Electrons that spread over more than a quarter of the atoms are the band's, and give no value. Atoms' shares and charges, lengths and harmonic wavenumbers are r²SCAN's. A free energy adds the ideal gas and three modes for each atom that comes or goes, and no other change in the film's vibrations or edges. To see whether the glass itself had relaxed, each full shell's form was undone, with any missing O put back in the best of up to 25 holes. A form one hop away wasn't, and may include such a gain. It's the end of one of the lowest few hops, and others may end lower. In, Ga and Zn count as bonded to O within 2.65, 2.35 and 2.5 Å, and to H within 2.45, 2.2 and 2.25. A bond to O is broken or made if it passes that by 0.15 Å on both sides. Coordinates are in Å from the O, the vacant site, the H or the middle of two H.", "film's_making": "The film is modelled by 7 cubic, periodic and stoichiometric cells of 162 atoms, with no surface and no hydrogen of their own. A learned potential cooled each from a melt, at 10 K/ps from 1,900 to 700 K, at no pressure. 3 more of this film's cells were dropped for beginning to crystallise. r²SCAN relaxed the cells to zero pressure, though a cube keeps a shear stress of about 1 GPa, and aged them: it put a vacancy (neutral, and +2) or a proton at each O, or a hydride beside each metal atom, relaxed, undid that and relaxed again, and kept any form that was over 0.04 eV lower with no O–O or metal–metal bond. A wider search can still find lower ones. A sputtered or ALD film isn't made so, and its structure may differ.", "known_errors": "At 34 sites r²SCAN's search was repeated with twice the effort and another seed. Of their 60 forms, 49 kept their energy within 0.05 eV. Seven came out lower, by up to 0.4 eV (about 30% of r²SCAN's gap), and four higher, by up to 0.75. Forms in five compositions were relaxed again in cells eight times as large, in r²SCAN at the lower cutoff and with no new search. Some bare vacancies then gave their electrons to the band, and fell by 0.4 to 1.5 eV (30% of r²SCAN's gap or more), so the small cell can hold forms that a film wouldn't. They were all three neutral ones whose filled level lay within 0.3 eV of the conduction edge, three of 13 from there to 0.7, and seven of nine at +1 within 0.6, but none of 13 deeper forms. With electrons kept at the defect, 39 levels moved by 0.05 eV (root mean square; 4% of that gap), and 81 formation energies by 0.06, but 20 others, in which more than five atoms move over 0.5 Å, by 0.18 (15%). At the same structures, 16 r²SCAN levels differed in VASP by 0.04 eV, and 40 formation energies by 0.07 (root mean squares; 3 and 5% of the gap). From each method's conduction edge, 29 levels lay on average 0.57 eV higher in r²SCAN than in the RPA with G₀W₀'s edge, and 0.40 higher in HSE06 (19 and 14% of G₀W₀'s gap). DD-PBE0's and HISS's differed from the RPA's by 2 and 5% of it (root mean squares), though their gaps are 17% wider. Where the ionised vacancy barely stays at its site, how far it settles depends on the search. ", "lab_check": "We found no measured thermodynamic level or formation energy of this defect in an amorphous film, so those and their trends with composition are unchecked. In crystalline ZnO, each method makes the vacancy deep, with no stable +1 charge, as is observed. Its filled level's depth there was 32% (1.0 eV) less than its absorption peak's energy in HSE06, which misses our bar of 0.8 eV, and 9 to 11% less in DD-PBE0 and HISS. With no bar set, 53 neutral vacancies' filled levels in amorphous InGaZnO₄ were compared with the mean optical depths of states in two sorts of transistor, which were put down to vacancies only by comparison with DFT. On average HSE06's were 17 and 31% too shallow, DD-PBE0's 36 and 13% too deep, and HISS's within 15%. HSE06's gap of amorphous InGaZnO₄ is 21% under measured ones, and DD-PBE0's and HISS's are 8 to 9% over.", "cell": {"atoms": "In24 Ga12 Zn36 O90", "side_Å": 12.69, "film's_density_g/cm³": 6.06}, "site": "cell 3, site 121 (In2Zn2), an O that was chosen at random, apart from its cell's others", "that_O_in_the_perfect_film": {"its_metals_(and_how_many_O_each_has)": "Zn at 1.98 Å (4 O), Zn at 2.02 Å (4 O), In at 2.07 Å (4 O), In at 2.23 Å (6 O)", "Bader_charge_e": -1.29, "electron's_potential_energy_over_the_mean_at_O_eV": -0.15, "atoms_within_3.5_Å_xyz": "O 0.00 0.00 0.00; Zn -0.50 -1.90 -0.23; Zn 0.48 0.99 -1.70; In -1.50 0.62 1.28; In 2.16 -0.43 0.35; O 1.95 -0.35 -1.91; O 1.34 -2.45 0.44; O 0.95 2.67 -0.79; O -2.24 -2.07 0.57; O -3.17 0.42 -0.09; O 0.03 -2.76 -1.83; O -1.09 -0.10 3.14; O 1.76 2.14 1.90; O -0.90 1.21 -3.01; O -1.31 2.66 1.60; O 2.23 -0.56 2.48; Zn -2.58 1.18 -1.97"}, "cell's_gap_eV": {"r²SCAN": 1.1, "HSE06": 2.27, "DD-PBE0": 3.06, "HISS": 3.16, "HSE06, relaxed": 2.33}, "calculated_static_permittivity_in_the_correction": 14.4, "charges": [{"charge": "+2", "starting_structures": "29, of which 7 went to another place or bonding", "film's_change": {"furthest_move": "Zn by 1.65 Å", "move_over_0.5_Å": "3 Zn", "bonds_broken": "2 Zn–O", "bonds_made": "3 Zn–O"}, "atoms_within_3.5_Å_xyz": "In -1.81 0.58 1.42; In 2.36 -0.56 0.25; Zn 0.74 1.23 -2.11; O 1.90 -0.33 -1.87; O 1.44 -2.43 0.30; O 0.91 2.59 -0.74; O -2.39 -2.04 0.54; O -3.23 0.50 -0.07; O -1.30 2.56 1.60; O 2.23 -0.61 2.36; O -1.13 -0.21 3.11; O 1.76 2.12 1.89; O -0.91 1.17 -3.05; O -0.01 -2.81 -1.99; Zn -1.62 -2.87 -1.02; Zn -2.57 1.24 -2.00", "formation_energy_eV": {"r²SCAN": 4.28, "HSE06": 4.55, "DD-PBE0": 5.27, "HISS": 5.65, "HSE06, relaxed": 4.59}, "of_which_the_images'_correction_in_r²SCAN_eV": 0.41, "a_lower_form_one_hop_away": {"hop": "the vacancy moves", "barrier_in_r²SCAN_eV": 0.51, "formation_energy_eV": {"r²SCAN": 2.17, "HSE06": 2.32, "DD-PBE0": 3.03, "HISS": 3.26, "HSE06, relaxed": 2.41}}}, {"charge": "+1", "starting_structures": "2", "trapped_electrons": {"of_the_highest_filled_level": "In with 3 O has 26% (and gains 0.49 e), Zn with 3 O has 11% (and gains 0.14 e)", "closest_of_those_metals": "In–Zn at 3.00 Å, against 3.10 in the perfect film"}, "film's_change": {"furthest_move": "Zn by 0.49 Å", "bonds_made": "1 Zn–O"}, "trapped_electrons'_Kohn–Sham_level_eV": {"r²SCAN": -0.86, "HSE06": -1.51, "DD-PBE0": -2.25, "HISS": -2.12, "HSE06, relaxed": -1.48}, "formation_energy_eV": {"r²SCAN": 4.06, "HSE06": 4.1, "DD-PBE0": 4.48, "HISS": 4.88, "HSE06, relaxed": 4.14}, "of_which_the_images'_correction_in_r²SCAN_eV": 0.12}, {"charge": "0", "starting_structures": "35", "trapped_electrons": {"of_the_highest_filled_level": "In with 3 O has 21% (and gains 0.74 e), Zn with 3 O has 14% (and gains 0.30 e)", "closest_of_those_metals": "In–Zn at 2.64 Å, against 3.10 in the perfect film"}, "film's_change": {"furthest_move": "In by 0.48 Å", "bonds_made": "1 Zn–O"}, "atoms_within_3.5_Å_xyz": "In -1.09 0.57 1.04; Zn -0.50 -1.69 -0.19; In 2.24 -0.45 0.32; Zn 0.68 1.21 -2.04; O 1.89 -0.33 -1.87; O 1.31 -2.39 0.43; O 0.90 2.66 -0.75; O -3.15 0.39 -0.12; O -2.26 -2.22 0.45; O -0.99 -0.02 3.05; O -0.03 -2.67 -1.78; O -1.28 2.61 1.54; O 1.74 2.14 1.89; O 2.25 -0.57 2.44; Zn -2.57 1.14 -1.96; O -0.92 1.23 -3.06", "trapped_electrons'_Kohn–Sham_level_eV": {"r²SCAN": -0.73, "HSE06": -1.38, "DD-PBE0": -2.11, "HISS": -1.91, "HSE06, relaxed": -1.41}, "formation_energy_eV": {"r²SCAN": 3.6, "HSE06": 3.33, "DD-PBE0": 3.36, "HISS": 3.74, "HSE06, relaxed": 3.34}}], "level_(+2/0)_from_the_conduction_edge_eV": {"r²SCAN": -0.34, "HSE06": -0.61, "DD-PBE0": -0.95, "HISS": -0.96, "HSE06, relaxed": -0.63}, "that_level_with_the_lower_forms_one_hop_away_eV": {"r²SCAN": 0.71, "HSE06": 0.5, "DD-PBE0": 0.17, "HISS": 0.24, "HSE06, relaxed": 0.46}, "stable_charge_at_the_conduction_edge,_before_any_hop": {"r²SCAN": "0", "HSE06": "0", "DD-PBE0": "0", "HISS": "0", "HSE06, relaxed": "0"}, "those_methods_agree_on_it": true, "levels_with_every_charge_at_the_chosen_site_eV": {"(+2/+1)": {"r²SCAN": -0.22, "HSE06": -0.45, "DD-PBE0": -0.79, "HISS": -0.77, "HSE06, relaxed": -0.45}, "(+1/0)": {"r²SCAN": -0.47, "HSE06": -0.77, "DD-PBE0": -1.12, "HISS": -1.14, "HSE06, relaxed": -0.8}}, "correlation_energy_U_there,_the_second_electron's_level_less_the_first's_eV": {"r²SCAN": -0.25, "HSE06": -0.32, "DD-PBE0": -0.33, "HISS": -0.37, "HSE06, relaxed": -0.35}, "notes": ["In r²SCAN, HSE06, DD-PBE0, HISS and relaxed HSE06, the other charge is the stable one after that hop."], "note_on_the_runs": "A run of rough relaxations has up to four, with the time of all and the steps of the longest.", "run_times": ["rough r²SCAN relaxations of a search, in our DFT code, 28 runs (161 to 162 atoms): 62 to 2,094 s each on 4 vCPUs (AMD EPYC, Intel Xeon).", "relaxations with a learned potential, and not DFT, 2 runs (161 atoms): 5 s each on one shared H100.", "r²SCAN relaxation and single point, in our DFT code, 4 runs (161 to 162 atoms): 152 to 950 s each on 8 vCPUs (AMD EPYC, Intel Xeon).", "single points in HSE06, DD-PBE0, HISS, with the search for lower states, in our DFT code, 4 runs (161 to 162 atoms): 41 to 124 s each on one H100.", "HSE06 relaxation and single point, in our DFT code, 4 runs (161 to 162 atoms): 27 to 55 s each on one H100.", "the molecule O₂ in each method, in our DFT code (2 atoms): 46 s on one H200.", "r²SCAN force constants by finite differences, in our DFT code (162 atoms): 303 s on 8 vCPUs (Intel Xeon).", "single points in r²SCAN, HSE06, DD-PBE0, HISS, with the search for lower states, in our DFT code (162 atoms): 111 s on one H100.", "single points in HSE06, with the search for lower states, in our DFT code (162 atoms): 37 s on one H100."]}